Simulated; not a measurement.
{"formula": "K2CuCl4·2H2O", "space_group": "P4_2/mnm", "property": "magnetic ordering temperature, exchange couplings and magnons", "method": {"name": "r²SCAN+U (U = 3 eV on Cu) fit to collinear orders' energies, with a classical Monte Carlo", "program": "The DFT code and UppASD 6.0.2", "known_error": "Our tests had too few crystals with such spins to give its error."}, "notes": ["These values belong to the calculated collinear order, which may well not be the real one, and another order would have others.", "The couplings are from the energies of collinear orders, with the relaxed crystal held. 12 runs were made, in cells of up to 52 atoms. The k-meshes have 16 to 27 points.", "The magnons are from linear spin-wave theory without anisotropy.", "Without a U, this fit gave KCuF₃ five times its measured temperature, so with spins on Cu its temperatures may be far too high.", "The Curie–Weiss temperature is much rougher than an ordering temperature, and can have the wrong sign where couplings compete.", "A coupling's neighbours are the number of such pairs that an atom of its first site has, on average.", "With the same couplings, quantum spins S would have mean-field and Curie–Weiss temperatures (S + 1)/S times as large as these classical ones.", "With a U the couplings and magnons may still be too strong. Classical spins order too low, which can hide that in the temperature.", "The remaining notes are on the crystal's structure and ground state.", "In our tests on five chlorides and bromides, the gap in r²SCAN with a U was up to 1.5 eV too narrow.", "r²SCAN+U can choose the wrong magnetic order, or give one to a crystal that really has none."], "caution": "The crystal's structure or ground state is in some doubt; see the notes after the results.", "values": {"curie_temperature_K": 2.4, "mean_field_temperature_K": 3.1, "curie_weiss_temperature_K": 3.1, "model_keeps_the_order": true, "magnon_bandwidth_meV": 2.8, "spin_wave_stiffness_meV_Å2": 12, "exchange_stiffness_pJ_per_m": 0.02, "mean_spins_with_what_they_induce_μB": {"Cu": 1.0}, "chief_couplings": [{"pair": "Cu–Cu", "distance_Å": 6.57, "neighbours": 8, "J_meV": 0.09}, {"pair": "Cu–Cu", "distance_Å": 7.43, "neighbours": 4, "J_meV": 0.02}]}, "measured": ["Measured: Curie temperature 0.877 K.", "Measured: Curie temperature 0.88 K (ac bridge).", "Measured: Curie-Weiss temperature 1.2 K."], "structure": {"cell": {"a": 7.428, "c": 7.885}, "sites": [["K", "4d", 0, 0.5, 0.25], ["Cu", "2a", 0, 0, 0], ["O", "4e", 0, 0, 0.2477], ["H", "8j", 0.0758, 0.0758, 0.3205], ["Cl", "4f", 0.217, 0.217, 0], ["Cl", "4g", 0.2757, 0.7243, 0]], "relaxed_in": "r²SCAN+U (U = 3 eV on Cu)", "starting_structure": "a measured one from the Crystallography Open Database"}, "ground_state": {"method": "r²SCAN+U", "program": "dft", "energy_above_hull_meV_per_atom": 2, "magnetic_order": "ferromagnetic", "kind_of_order_is_decided_in_this_method": false}, "notes_on_the_results": {"notes": ["They are fitted to E = −Σ J e·e over pairs of unit vectors, so a positive J favours parallel spins. There are 3 couplings, out to 7.9 Å, which take in those of longer bonds. Of the couplings, 1 is too small to tell from none, and taken as none. The fit misses the energies by 0.00 meV per spin, where those energies span 0.71 meV per spin.", "All of one atom's couplings add up to: Cu +0.80 meV.", "In the model this order is stable against every small turn, so no spiral, canting or other order lies lower.", "The remaining notes are on the crystal's structure and ground state.", "The magnetic order is undecided, since the lowest states are too close to rank with confidence.", "The gap depends on the order: in r²SCAN+U and on the same k-points, another state, with opposed spins and no net moment, has a gap that is 0.10 eV wider."]}, "run_times": {"this_property": ["r²SCAN+U single point, 10 runs (52 atoms, spin-polarised): from 17 s (16 k-points) to 29 s (3×3×3 k-mesh) on 16 vCPUs (AMD EPYC), summing to 4.0 min.", "r²SCAN+U single point, 2 runs (26 atoms, 3×3×3 k-mesh, spin-polarised): 20 to 24 s each on 4 vCPUs (AMD EPYC).", "UppASD, classical Heisenberg Monte Carlo temperature scan with the model's ground state and spin waves (2 spins and 12 couplings per cell, supercells of some thousands of spins): 16 s on 16 vCPUs (Intel Xeon).", "Together these used 71 vCPU-minutes."]}}